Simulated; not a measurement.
{"formula": "Ti2SnO6", "space_group": "P-31m", "property": "point defect", "of": {"defect": "Sb on Sn's site"}, "method": {"name": "r²SCAN supercell at one k-point, searched from several starting structures in PBEsol, relaxed in VASP, given its energies by single points in our DFT code, corrected for its size, and set against HSE06's band edges", "program": "VASP 6.6.1 for the supercells' structures, with our DFT code for their energies, our DFT code for the band edges and the permittivity, and pydefect 0.10.1 for the correction", "known_error": "Twenty donors' levels were 0.15 eV from measured ones on average, but the seven deeper than 0.1 eV were 0.4 off and the worst 1.4; formation energies were 0.5 eV off for Schottky and Frenkel pairs, nearly all in halides, and a like calculation of neutral oxygen vacancies was 0.8 eV off. All those tests but the oxygen vacancies' had VASP's energies for the supercells, and not our DFT code's. The cells weren't relaxed again in our DFT code, which would usually change the energies only slightly. A capture's relaxation and emission peak are more sensitive to that."}, "notes": ["Charges from +1 to −1 were calculated, in a supercell of 72 atoms whose images lie 10.0 Å apart. There, at one mean-value k-point, away from Γ, VASP relaxed nine defect structures with PBEsol, and then, with r²SCAN, the best at each charge that the defect held. A relaxation stops, often at its first step in the second functional, once it is predicted to gain under 4 meV more in the first or 8 meV in the second, and that gain is counted. One that runs out of steps may have up to 50 meV left. The size correction (after Kumagai and Oba) uses a static permittivity of 18 to 58 by axis.", "Only the nearest neighbours are listed, so longer bonds may be left out. In such a compound of Ti, HSE06's gap may be too wide as well as too narrow, and the levels' depths err with it. The edges' error also passes into the formation energies of charged states, and of those with a shallow or localised carrier.", "The remaining notes are on the crystal's structure and ground state.", "The gap in r²SCAN is typically 20 to 30% too narrow, by our tests."], "caution": "Some of these results are doubtful; see the notes after them.", "structure": {"cell": {"a": 5.012, "c": 4.449}, "sites": [["Ti", "2c", "1/3", "2/3", 0], ["Sn", "1b", 0, 0, 0.5], ["O", "6k", 0.3435, 0, 0.2356]], "relaxed_in": "r²SCAN", "starting_structure": "a calculated one from the Alexandria database"}, "values": {"host_band_gap_eV": 3.47, "stable_charges": [1, -1], "transition_levels": [{"charges": "+1/-1", "above_valence_band_eV": 3.03, "below_conduction_band_eV": 0.44}], "formation_energy_with_fermi_level_at_valence_band_top_eV": {"+1": -2.66, "0": 0.62, "-1": 3.4}, "formation_energy_with_fermi_level_in_mid_gap_eV": -0.93, "growth_for_these_energies": {"favours_the_defect": "most", "chemical_potentials_from_elements_at_0_K_eV": {"Sb": -0.57, "Sn": -1.68}, "in_equilibrium_with": ["the phases into which the crystal would decompose, in its place", "solid SnO₂ from the Materials Project", "solid SbO₂ from the Materials Project"]}, "capture_of_a_carrier": {"charge_before": -1, "captures": "hole", "zero_phonon_line_eV": 2.78, "relaxation_energy_eV": 0.75, "mean_phonon_energy_meV": 68, "huang_rhys_factor": 11.0, "classical_barrier_to_nonradiative_capture_eV": 1.37, "emission_peak_if_radiative_eV": 2.03, "emission_width_at_300_K_eV": 0.57}}, "ground_state": {"method": "r²SCAN", "program": "our DFT code", "energy_above_hull_meV_per_atom": 45, "magnetic_order": "none"}, "notes_on_the_results": {"notes": ["Aligned by the mean electrostatic potential, HSE06's valence-band top lies 0.69 eV below r²SCAN's, and its conduction-band bottom 0.39 eV above r²SCAN's, whose gap is 2.39 eV with the supercell's settings. These values leave out spin–orbit coupling, which hardly changes the ground state's gap. Unless it is said below, a deep level stays put while those edges move, so its depth changes by that edge's shift.", "The formation energies and levels are from single points in our DFT code with r²SCAN, at the same k-point, on the structures that VASP relaxed: the perfect cell's and the defect's at charges of +1, 0 and −1. The elements' energies are our DFT code's too, as the chemical potentials are. The structures, the spins, the orbitals that decide which states count and the relaxation that follows a capture are VASP's. So are r²SCAN's own gap and band edges above, and the energy by which the perfect crystal traps a carrier, which therefore compares only roughly with the energies here.", "The level (+1/−1) takes more than one electron at once (negative U), and there the charge 0 lies 0.25 eV higher.", "At a charge of +1, it has 6 O at 2.02 Å, where Sn had 6 O at 2.09 Å. At a charge of −1, it has 6 O at 2.16 to 2.19 Å, where Sn had 6 O at 2.09 Å.", "These energies put the crystal 45 meV per atom above its competing phases of other formulas, so it is taken as level with them, which narrows the chemical potentials' range or fixes them.", "At a charge of −1 the defect can capture a hole from the valence-band top, which frees 2.78 eV. The atoms then move, by 1.3 amu^½ Å in mass-weighted distance, and give 0.75 eV to phonons, so the emission peaks at 2.03 eV. Of that relaxation, 0.24 eV is the correction for the cell's size, mostly for the ions' polarisation beyond it. The motion and its forces are only those within the cell. By the forces that set off that motion, the phonons' mean energy is 68 meV, and so the Huang–Rhys factor is 11. That makes the band 0.53 eV wide at half its height in the cold, and 0.57 eV at 300 K. The two states' parabolas cross 1.4 eV up, which is the classical barrier to capture without light. Any error in HSE06's gap passes into these energies. This capture is at the level (0/−1), 2.78 eV above the valence-band top and 0.69 eV below the conduction-band bottom. That isn't among the levels above, since the state at a charge of 0 misses being stable by 0.25 eV where it comes nearest. In that state, with one unpaired electron, it has 6 O at 2.07 Å, where Sn had 6 O at 2.09 Å. Stiff modes rule the phonons' mean energy, so the Huang–Rhys factor is a lower bound. The hole is taken from its band's edge, though by this method it first traps itself in this crystal, by 0.49 eV, which would lower the zero-phonon line by as much. In our tests in GaN, this method's emission peaks were 0.15 to 0.9 eV too low.", "O₂ is taken as no richer than at 1000 K and 1 bar, and all else is at 0 K. With the Fermi level less than 2.66 eV above the valence-band top, or less than 0.07 eV below the conduction-band bottom, its energy is below zero, so it would form until it had pushed the Fermi level back."]}, "run_times": {"this_property": ["Our DFT code, r²SCAN single point, 5 runs: from 5 s (9 atoms, 5×5×5 k-mesh) to 1.9 min (72 atoms, 1 k-point, spin-polarised) on 4 vCPUs (Intel Xeon), summing to 3.7 min.", "Our DFT code, HSE06 single point with band energies (9 atoms, 5×5×5 k-mesh, bands at 5 k-points): 22 s on 16 vCPUs (AMD EPYC).", "Our DFT code, r²SCAN single point with band energies (9 atoms, 252 k-points, bands at 4 k-points): 5 s on 4 vCPUs (Intel Xeon 6975P-C).", "Our DFT code, r²SCAN DFPT Γ-point phonons, permittivity and Born charges with their ground state (9 atoms, 150 k-points, further k-points of its own for the field's response): 42 s on 4 vCPUs (Intel Xeon 6975P-C).", "pydefect, finite-size charge corrections, 12 runs: 2 to 3 s each on 4 vCPUs, summing to 35 s.", "Its runs, timed or not, include those on the perfect crystal, and any on an element, but not those behind its hull of competing phases."]}}